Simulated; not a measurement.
{"formula": "TiMo2Si6", "space_group": "C222", "property": "electric field gradients and quadrupole couplings", "method": {"name": "r²SCAN", "program": "dft", "known_error": "In our tests on 74 crystals, 83 quadrupole couplings of various elements lay typically 10% from the measured ones, and within 25% four times in five, though small ones can be far off."}, "notes": ["The gradients are for atoms at rest. Vzz is the tensor's principal value of largest size. A coupling is the size of eQVzz/h, for the isotope's tabulated quadrupole moment Q (Stone, IAEA, INDC(NDS)-0833, 2021). A site's number counts its element's sites in the structure's order."], "caution": "Some of these results are doubtful; see the notes after them.", "structure": {"cell": {"a": 4.678, "b": 8.051, "c": 6.455}, "sites": [["Ti", "2a", 0, 0, 0], ["Mo", "4k", 0.25, 0.25, 0.6683], ["Si", "4g", 0, 0.3433, 0], ["Si", "8l", 0.2427, 0.4174, 0.3315]], "relaxed_in": "r²SCAN", "starting_structure": "a calculated one from the Materials Project"}, "values": {"sites": {"Ti": {"Vzz_1e21_V_per_m2": -2.85, "asymmetry": 0.05, "Vzz_axis": "along a", "isotope": "49Ti", "quadrupole_coupling_size_MHz": 17.0, "highest_NQR_line_MHz": 3.64}, "Mo": {"Vzz_1e21_V_per_m2": -2.88, "asymmetry": 0.37, "isotope": "95Mo", "quadrupole_coupling_size_MHz": 1.53, "highest_NQR_line_MHz": 0.448}, "Si1": {"Vzz_1e21_V_per_m2": -1.45, "asymmetry": 0.79}, "Si2": {"Vzz_1e21_V_per_m2": -2.5, "asymmetry": 0.45}}}, "ground_state": {"method": "r²SCAN", "program": "dft", "energy_above_hull_meV_per_atom": 26, "magnetic_order": "none"}, "notes_on_the_results": {"notes": ["At Mo, Si1 and Si2, a coarser mesh of k-points may change the gradient by up to a quarter, or by 0.04 × 10²¹ V/m² where it is small."]}, "run_times": {"this_property": ["r²SCAN single point with electric field gradients, 2 runs (9 atoms): 12 s (1,536 k-points) and 22 s (3,300 k-points) on 16 vCPUs (AMD EPYC)."]}}